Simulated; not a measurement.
{"material": "amorphous SiO₂/largely crystalline HfO₂ with an oxide layer of 50% Ba and 50% Mg", "family": "dipole layers between amorphous silica and largely crystalline hafnia", "design": {"dopant": "Ba", "codopant": "Mg", "share": 50}, "added_cations_1e14_per_cm2": {"Ba": 3.63, "Mg": 3.63}, "method": "Learned potentials made this structure. NEP89 quenched the two films, and PET-MAD relaxed them, and then, with every mass set to 25 u, melted the middle of the stack at 5000 K, held it at 3200 K for 4.5 ps, cooled it to 1400 K in 9 ps and then to 100 K, and relaxed it. r²SCAN at 500 eV (PAW, Γ point, dipole correction) then relaxed it for up to 12 steps, towards 0.12 eV/Å. Atoms tagged 0 stayed where the potentials put them, and those tagged 2 moved as one body. The undoped stacks' and crystalline oxides' values were calculated beforehand in the DFT code, with the same PAW files. A threshold shift is the vacuum step of a blank, which is the same stack with a layer of HfO₂, less this stack's.", "check_against_measurements": "This method missed its check: for six elements, differences between mean shifts were 0.32 V off, where 0.25 was allowed and predicting no change gives 0.44. That supports a large change's direction, and not its size. The other quantities are unchecked. No measured shift was compared for Ba.", "limits": "There is no silicon channel, gate metal or fixed charge, and the layer was put at the interface by hand. The potentials have no explicit long-range electrostatics. PET-MAD's energies favour large dipoles more than r²SCAN's do, so it probably exaggerates differences between layers. The slab's free faces can set its gap. The melt's height is fixed by an assumed volume for each oxide, which the added thickness mostly repeats.", "note": "This is one small glass. Its step scatters from glass to glass by 0.6 to 1.2 V, depending on the layer, so only the mean of many is a prediction. A state's shares are as the DFT code divides it among the atoms, and another division would give other shares.", "zero_of_the_shifts": "The blank only adds HfO₂ to HfO₂, which should shift nothing, yet its vacuum step lies 0.26 ± 0.05 V from that of the stack with no layer, for an unknown cause. So the zero of these shifts is unsure by about that much, and those from the blank were mostly more negative than the measured ones.", "threshold_shift_of_all_cells_V": {"mean": -0.983, "standard_error": 0.074, "cells": 128, "mean_from_the_stack_with_no_layer": -0.718}, "r2SCAN": {"vacuum_step_hafnia_less_silica_eV": 0.314, "slab_gap_eV": 3.684, "highest_filled_state_shares": {"O": 0.94, "Si": 0.0, "Hf": 0.05, "Mg": 0.0, "Ba": 0.0}, "lowest_empty_state_shares": {"O": 0.71, "Si": 0.26, "Hf": 0.0, "Mg": 0.0, "Ba": 0.02}, "threshold_shift_V": -1.684, "largest_force_left_eV_per_angstrom": 0.076, "dopants": {"Ba": {"effective_coordination_number": 6.73, "oxygen_bond_angstrom": 2.774, "share_of_its_oxygens_on_Si": 0.54, "share_of_its_oxygens_on_Hf": 0.5}, "Mg": {"effective_coordination_number": 4.36, "oxygen_bond_angstrom": 2.007, "share_of_its_oxygens_on_Si": 0.6, "share_of_its_oxygens_on_Hf": 0.47}}, "Si_O_Si_bridges": 41, "oxygens_on_one_Si": 13, "O_O_bonds": 0}, "structure_from_the_learned_potentials": {"cell_angstrom": [10.5, 10.5, 29.0], "elements": "O O Si O O O O Si Si O O Si O O O Si O O Si Si Si O O Si O O O Si O O Si Si O O O O O Si Si O O O Si Si O O Si O O Si O O O O O O O O O Si O Si Si O O O O Si Si O O Si Hf O O O Hf Hf O O O Hf O Hf O Hf Hf O O Hf Hf O O O O Hf O O O O Hf Hf O Hf Hf O O O O O O O O O Hf Hf Hf Hf O O O O O Hf O O Hf O O O O Hf O O O Hf Hf O O O Hf O O O O Mg O Ba O Ba O Mg O Ba O Ba Mg O O Mg", "tags": "1000101110101100011011011111001100111011010100010001010111100101000010001122121211112122222221222112121221121122111212221221111111121222112212211111111111111111", "positions_angstrom": [[1.238, 4.646, 11.404], [0.514, 7.755, 8.098], [7.578, 5.099, 6.136], [5.448, 2.96, 7.49], [10.399, 0.682, 11.315], [6.96, 9.418, 5.919], [3.038, 7.345, 14.065], [10.165, 4.568, 10.995], [2.53, 0.643, 9.467], [1.35, 4.02, 5.552], [1.238, 1.399, 13.524], [0.034, 3.964, 6.536], [1.259, 1.634, 9.26], [3.972, 8.86, 11.969], [3.249, 5.728, 5.782], [6.077, 6.374, 8.39], [7.47, 6.648, 5.562], [9.964, 5.879, 9.94], [10.283, 1.61, 9.892], [3.808, 7.034, 6.546], [9.177, 5.567, 13.756], [9.83, 3.119, 10.287], [5.039, 7.69, 5.717], [8.84, 0.218, 12.096], [1.918, 7.241, 11.69], [6.178, 8.956, 10.274], [8.861, 4.398, 14.79], [5.17, 4.866, 10.831], [6.71, 7.757, 7.823], [0.316, 5.029, 7.728], [6.581, 0.034, 9.878], [1.408, 0.417, 12.339], [4.504, 6.445, 7.92], [2.979, 3.756, 7.623], [8.129, 6.825, 13.821], [2.483, 0.442, 11.093], [9.105, 4.857, 12.174], [4.164, 3.02, 8.447], [2.71, 8.201, 12.733], [0.101, 6.329, 13.629], [4.05, 3.232, 5.299], [2.031, 6.087, 9.391], [5.555, 2.891, 5.884], [10.019, 8.802, 16.556], [9.461, 0.794, 8.73], [3.743, 1.508, 8.856], [9.966, 0.881, 7.201], [6.387, 9.203, 12.928], [0.534, 10.145, 6.888], [2.902, 4.169, 6.032], [2.411, 9.718, 8.627], [6.016, 6.045, 9.959], [6.595, 4.036, 5.372], [6.131, 4.417, 11.966], [0.008, 2.388, 6.924], [5.432, 0.536, 10.998], [7.969, 0.356, 10.69], [3.798, 5.549, 11.377], [1.523, 9.36, 12.948], [0.559, 6.25, 8.739], [9.084, 4.483, 5.97], [5.42, 9.506, 11.719], [1.488, 8.949, 7.542], [4.626, 3.767, 9.78], [8.576, 0.774, 6.39], [6.12, 1.372, 5.709], [6.996, 5.216, 7.672], [7.029, 0.372, 6.645], [2.281, 5.845, 10.98], [2.605, 8.134, 6.656], [6.599, 0.377, 8.269], [6.583, 7.89, 6.199], [1.867, 5.546, 18.076], [3.293, 9.037, 19.948], [6.538, 5.557, 23.692], [1.619, 0.309, 21.887], [4.247, 3.782, 19.641], [2.73, 9.056, 22.168], [0.297, 4.487, 18.248], [9.396, 3.807, 21.688], [0.323, 9.239, 19.933], [4.084, 4.011, 16.177], [8.391, 0.384, 17.918], [9.499, 3.588, 19.462], [4.096, 2.059, 23.657], [4.395, 7.536, 15.824], [0.143, 0.305, 23.274], [4.149, 0.31, 21.692], [9.344, 2.058, 23.648], [2.733, 2.058, 22.177], [7.98, 5.556, 22.165], [9.343, 5.561, 23.644], [6.539, 9.052, 23.693], [0.878, 7.213, 18.55], [1.287, 2.057, 23.701], [5.394, 0.303, 23.278], [4.146, 3.806, 21.693], [2.332, 5.238, 16.08], [6.2, 0.542, 16.578], [6.865, 3.804, 21.886], [4.482, 7.14, 19.534], [5.393, 7.304, 23.271], [6.132, 7.739, 18.722], [5.394, 3.805, 23.278], [7.982, 2.056, 22.17], [5.758, 3.283, 17.045], [5.946, 10.397, 19.014], [1.616, 3.807, 21.887], [8.23, 9.031, 19.958], [3.56, 7.252, 17.648], [9.393, 7.305, 21.681], [6.866, 0.305, 21.883], [8.72, 5.636, 19.859], [5.435, 5.359, 19.437], [6.908, 1.871, 18.191], [0.141, 3.806, 23.276], [7.054, 9.254, 17.832], [2.73, 5.558, 22.171], [1.286, 5.559, 23.695], [9.398, 0.31, 21.686], [8.93, 8.035, 17.591], [4.144, 7.304, 21.687], [6.538, 2.053, 23.697], [4.14, 0.471, 19.614], [8.123, 1.968, 20.064], [0.162, 1.957, 19.376], [9.637, 0.313, 19.556], [5.448, 2.225, 19.53], [2.877, 5.591, 19.963], [6.294, 8.198, 16.092], [2.996, 2.076, 20.144], [0.141, 7.306, 23.268], [3.198, 3.852, 17.96], [1.613, 7.307, 21.876], [4.096, 9.054, 23.643], [7.98, 9.055, 22.163], [4.273, 0.601, 16.143], [8.343, 3.256, 17.847], [6.864, 7.306, 21.876], [1.288, 9.053, 23.693], [9.648, 7.542, 19.597], [9.345, 9.057, 23.638], [4.094, 5.559, 23.648], [5.081, 5.634, 15.53], [3.25, 0.294, 17.797], [10.236, 8.351, 13.9], [8.508, 1.253, 13.227], [7.306, 5.558, 17.277], [3.942, 2.321, 15.148], [7.96, 7.257, 11.284], [3.958, 9.436, 15.261], [7.406, 8.588, 14.483], [0.349, 9.961, 17.332], [10.199, 1.686, 15.671], [9.072, 9.373, 15.322], [6.758, 3.01, 13.829], [1.771, 9.085, 18.544], [0.543, 7.861, 15.733], [9.2, 9.211, 12.465], [1.484, 6.405, 14.9]]}, "structure_after_r2SCAN": {"cell_angstrom": [10.5, 10.5, 29.0], "elements": "O O Si O O O O Si Si O O Si O O O Si O O Si Si Si O O Si O O O Si O O Si Si O O O O O Si Si O O O Si Si O O Si O O Si O O O O O O O O O Si O Si Si O O O O Si Si O O Si Hf O O O Hf Hf O O O Hf O Hf O Hf Hf O O Hf Hf O O O O Hf O O O O Hf Hf O Hf Hf O O O O O O O O O Hf Hf Hf Hf O O O O O Hf O O Hf O O O O Hf O O O Hf Hf O O O Hf O O O O Mg O Ba O Ba O Mg O Ba O Ba Mg O O Mg", "tags": "1000101110101100011011011111001100111011010100010001010111100101000010001122121211112122222221222112121221121122111212221221111111121222112212211111111111111111", "positions_angstrom": [[1.282, 4.65, 11.356], [0.514, 7.755, 8.098], [7.578, 5.099, 6.136], [5.448, 2.96, 7.49], [10.42, 0.697, 11.294], [6.96, 9.418, 5.919], [3.197, 7.537, 13.892], [10.204, 4.572, 10.989], [2.525, 0.658, 9.454], [1.35, 4.02, 5.552], [1.328, 1.544, 13.47], [0.034, 3.964, 6.536], [1.251, 1.637, 9.21], [3.939, 8.918, 11.7], [3.249, 5.728, 5.782], [6.077, 6.374, 8.39], [7.47, 6.648, 5.562], [9.973, 5.881, 9.938], [10.291, 1.62, 9.88], [3.808, 7.034, 6.546], [9.401, 5.641, 13.754], [9.842, 3.132, 10.268], [5.039, 7.69, 5.717], [8.855, 0.166, 11.994], [1.933, 7.29, 11.583], [6.204, 8.907, 10.192], [9.236, 4.486, 14.824], [5.18, 4.846, 10.846], [6.71, 7.757, 7.823], [0.316, 5.029, 7.728], [6.625, -0.02, 9.848], [1.451, 0.532, 12.319], [4.504, 6.445, 7.92], [2.979, 3.756, 7.623], [8.302, 6.847, 13.883], [2.511, 0.549, 11.069], [9.193, 4.858, 12.209], [4.164, 3.02, 8.447], [2.739, 8.304, 12.563], [0.278, 6.433, 13.488], [4.05, 3.232, 5.299], [2.047, 6.078, 9.346], [5.555, 2.891, 5.884], [10.31, 9.079, 16.316], [9.461, 0.794, 8.73], [3.743, 1.508, 8.856], [9.966, 0.881, 7.201], [6.333, 8.996, 12.835], [0.534, 10.145, 6.888], [2.902, 4.169, 6.032], [2.411, 9.718, 8.627], [5.999, 6.019, 9.941], [6.595, 4.036, 5.372], [6.176, 4.433, 11.963], [0.008, 2.388, 6.924], [5.513, 0.503, 10.97], [8.038, 0.263, 10.572], [3.811, 5.557, 11.366], [1.543, 9.441, 12.821], [0.559, 6.25, 8.739], [9.084, 4.483, 5.97], [5.436, 9.457, 11.622], [1.488, 8.949, 7.542], [4.623, 3.761, 9.78], [8.576, 0.774, 6.39], [6.12, 1.372, 5.709], [6.996, 5.216, 7.672], [7.029, 0.372, 6.645], [2.306, 5.863, 10.94], [2.605, 8.134, 6.656], [6.599, 0.377, 8.269], [6.583, 7.89, 6.199], [2.21, 5.823, 17.831], [3.646, 9.372, 19.657], [6.921, 5.896, 23.415], [2.002, 0.648, 21.609], [4.605, 4.122, 19.375], [3.113, 9.394, 21.89], [0.657, 4.73, 17.951], [9.779, 4.146, 21.41], [0.674, 9.571, 19.657], [4.402, 4.324, 15.881], [8.721, 0.723, 17.619], [9.809, 3.924, 19.21], [4.479, 2.398, 23.379], [4.66, 7.87, 15.536], [0.527, 0.644, 22.996], [4.532, 0.648, 21.415], [9.728, 2.397, 23.37], [3.116, 2.397, 21.899], [8.363, 5.895, 21.887], [9.726, 5.9, 23.366], [6.923, 9.39, 23.415], [1.22, 7.48, 18.328], [1.67, 2.396, 23.423], [5.778, 0.642, 23.0], [4.53, 4.144, 21.415], [2.583, 5.417, 15.842], [6.504, 0.922, 16.211], [7.249, 4.143, 21.608], [4.806, 7.484, 19.26], [5.776, 7.642, 22.993], [6.461, 8.129, 18.542], [5.777, 4.144, 23.0], [8.365, 2.394, 21.892], [6.127, 3.617, 16.669], [6.29, 10.785, 18.668], [2.0, 4.146, 21.609], [8.588, 9.388, 19.681], [3.86, 7.58, 17.361], [9.777, 7.644, 21.404], [7.249, 0.644, 21.605], [9.087, 5.95, 19.573], [5.76, 5.702, 19.056], [7.226, 2.202, 17.858], [0.524, 4.145, 22.998], [7.4, 9.574, 17.569], [3.113, 5.897, 21.893], [1.669, 5.898, 23.417], [9.781, 0.649, 21.408], [9.249, 8.322, 17.388], [4.527, 7.643, 21.409], [6.922, 2.392, 23.419], [4.486, 0.812, 19.329], [8.505, 2.304, 19.788], [0.46, 2.259, 18.88], [9.954, 0.623, 19.287], [5.807, 2.579, 19.219], [3.232, 5.897, 19.691], [6.535, 8.53, 15.908], [3.353, 2.41, 19.851], [0.524, 7.645, 22.99], [3.569, 4.143, 17.683], [1.996, 7.646, 21.598], [4.479, 9.393, 23.365], [8.363, 9.394, 21.885], [4.575, 0.893, 15.824], [8.669, 3.611, 17.594], [7.247, 7.644, 21.598], [1.671, 9.392, 23.415], [10.007, 7.866, 19.339], [9.728, 9.396, 23.36], [4.478, 5.898, 23.37], [5.328, 5.986, 15.247], [3.596, 0.619, 17.502], [10.374, 8.442, 13.754], [8.39, 1.166, 13.079], [7.606, 5.92, 16.995], [4.227, 2.622, 14.867], [7.86, 7.121, 11.378], [4.223, 9.755, 14.897], [7.647, 8.807, 14.289], [0.671, 10.227, 17.06], [10.867, 2.406, 16.128], [9.289, 9.52, 15.118], [7.087, 3.068, 13.898], [2.104, 9.37, 18.269], [0.797, 8.062, 15.536], [9.169, 9.148, 12.37], [1.689, 6.586, 14.731]]}, "run_times": ["melt and quench of 2 cells with the learned potential PET-MAD, 64 runs (160 atoms): 2,010 to 4,848 s each on 4 vCPUs (AMD EPYC, Intel Xeon).", "r²SCAN relaxation, 128 runs (160 atoms): 110 to 1,041 s each on 16 vCPUs (AMD EPYC, Intel Xeon).", "HSE06 single point, 4 runs (160 atoms): 398 to 559 s each on 16 vCPUs (AMD EPYC)."]}